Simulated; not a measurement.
{"formula": "Ta2NbAu2", "space_group": "I4/mmm", "property": "electric field gradients and quadrupole couplings", "method": {"name": "r²SCAN", "program": "dft", "known_error": "These runs use's own PAW data, which differ from the ground state's."}, "notes": ["The gradients are for atoms at rest. Vzz is the tensor's principal value of largest size. A coupling is the size of eQVzz/h, for the isotope's tabulated quadrupole moment Q (Stone, IAEA, INDC(NDS)-0833, 2021).", "Spin–orbit coupling is left out, which can move the gradients at and beside Ta and Au. In our tests it moved some heavy elements' by next to nothing, and Bi's in Bi₂Se₃ by over half."], "caution": "Some of these results are doubtful; see the notes after them.", "values": {"sites": {"Ta": {"Vzz_1e21_V_per_m2": 5.09, "asymmetry": 0.0, "isotope": "181Ta", "quadrupole_coupling_size_MHz": 390, "highest_NQR_line_MHz": 83.6}, "Nb": {"Vzz_1e21_V_per_m2": 7.0, "asymmetry": 0.0, "isotope": "93Nb", "quadrupole_coupling_size_MHz": 54.2, "highest_NQR_line_MHz": 9.03}, "Au": {"Vzz_1e21_V_per_m2": -12.1, "asymmetry": 0.0, "Vzz_axis": "along c (along its bonds to Nb and Ta)", "isotope": "197Au", "quadrupole_coupling_size_MHz": 160, "highest_NQR_line_MHz": 80.0}}}, "structure": {"cell": {"a": 3.39, "c": 15.3}, "sites": [["Ta", "4e", 0, 0, 0.3991], ["Nb", "2a", 0, 0, 0], ["Au", "4e", 0, 0, 0.1991]], "relaxed_in": "r²SCAN", "starting_structure": "a calculated one from the Open Quantum Materials Database"}, "ground_state": {"method": "r²SCAN", "program": "dft", "energy_above_hull_meV_per_atom": 0, "magnetic_order": "none"}, "notes_on_the_results": {"notes": ["By Löwdin's projections in the DFT code, Au's d orbitals hold 9.55 electrons, and dxy + dx²−y² − (dxz + dyz)/2 − dz² is +0.04, with z along the axis of Vzz. These counts move charge from anions to cations, so they compare only between sites with like neighbours, and to about 0.03 electron. A positive imbalance makes Vzz more positive, but uneven p orbitals, which aren't counted, often outweigh it.", "The gradient at Au is less sure than the known error says. Those of linear gold(I) were 11 to 38% too small, and those of square-planar gold(III) up to 1.9 mm/s off, most of all where the measured one is near zero.", "At Ta and Nb, a coarser mesh of k-points may change the gradient by up to a quarter, or by 0.04 × 10²¹ V/m² where it is small."]}, "run_times": {"this_property": ["r²SCAN single point with electric field gradients (5 atoms, 4,608 k-points): 60 s on 4 vCPUs (Intel Xeon).", "r²SCAN single point with electric field gradients on a coarser k-mesh as a check (5 atoms, 2,352 k-points): 30 s on 4 vCPUs (Intel Xeon).", "r²SCAN single point (5 atoms, 1,125 k-points): 12 s on 4 vCPUs (AMD EPYC).", "Together these used 6.8 vCPU-minutes."]}}